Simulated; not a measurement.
{"formula": "Sr2RhO4", "space_group": "I4/mmm", "property": "dilute substitutional solute", "of": {"solute": "La"}, "method": {"name": "r²SCAN supercell, relaxed in a fixed cell and corrected for its strain", "program": "dft", "known_error": "In pure non-magnetic metals, plain r²SCAN missed 22 measured heats of solution by 0.13 eV on average and up to 0.5, 32 changes of volume by 0.6 Å³ and up to 3.8, with transition metals' the worst, and 18 bindings with a vacancy by 0.07 eV and up to 0.2, and all three heats at saturation were 0.3 to 0.7 eV too high; no compound was checked; no magnet was checked in this functional."}, "notes": ["One atom of La took the place of one of Sr or Rh or O in a ferromagnetic supercell of 63 atoms that repeats every 10.4 Å, and the atoms were relaxed in the fixed cell. Each of four unlike sites was calculated.", "An element's sites are numbered in the order in which the structure lists them.", "The remaining notes are on the crystal's structure and ground state.", "A real form can lie above another if it is made at high pressure or temperature. DFT can also misrank two forms, as r²SCAN puts rutile above anatase, and hcp Co above bcc.", "Without a U, r²SCAN can turn an insulating oxide or halide with moments into a metal.", "r²SCAN can give a metal moments that are too large, or that the real one lacks, and can choose the wrong order."], "caution": "The crystal's structure or ground state is in some doubt; see the notes after the results.", "values": {"replaces": "Sr", "heat_of_solution_from_its_element_eV": -7.73, "chemical_potential_of_the_replaced_atom_for_that_heat_from_its_element_eV": -5.11, "heat_of_solution_at_saturation_eV": 0.01, "change_of_volume_Å3_per_solute_atom": 2.1}, "structure": {"cell": {"a": 3.889, "c": 12.643}, "sites": [["Sr", "4e", 0, 0, 0.3545], ["Rh", "2a", 0, 0, 0], ["O", "4c", 0, 0.5, 0], ["O", "4e", 0, 0, 0.162]], "relaxed_in": "r²SCAN", "starting_structure": "a calculated one from the Materials Project"}, "ground_state": {"method": "r²SCAN", "program": "dft", "energy_above_hull_meV_per_atom": 12, "magnetic_order": "ferromagnetic", "kind_of_order_is_decided_in_this_method": false}, "notes_on_the_results": {"notes": ["Its heat of solution on Sr is −7.73 eV, counted from double hcp La (space group P6_3/mmc), so dissolving it gives off heat. By these energies the host can't form from its gas at 1000 K and 1 bar, so that is in the growth that needs the least of it, with a chemical potential, counted from the element at 0 K, of −5.11 eV for Sr, in equilibrium with solid Sr₄RhO₆ from the Materials Project and solid Sr₆Rh₅O₁₅ from the Materials Project. The heat would be −4.93 eV on Rh, 0.76 eV on O2 and 0.89 eV on O1. At saturation the heat on Sr is 0.01 eV, with chemical potentials, counted from the elements at 0 K, of −7.74 eV for La and −5.11 eV for Sr, in equilibrium with solid Sr₄RhO₆ from the Materials Project, solid La₅Rh₂O₁₂ from Alexandria and solid Sr₆Rh₅O₁₅ from the Materials Project. That heat depends on how stable solid La₅Rh₂O₁₂ really is, for which only a predicted structure was used. With little or no cost even then, it may dissolve far beyond the dilute limit, or form a compound that isn't listed.", "With the La on Sr, relaxing moves the nearest atoms: 9 O by between 0.23 Å inwards and 0.30 Å outwards. The La stays on the site, and as nearest neighbours has 9 O at 2.36 to 2.98 Å. By the cell's stress and the host's bulk modulus, each atom of La would swell the crystal by 2.1 Å³, or 15% of a mean atom's volume. The solute is set against the supercell relaxed without it, which lies 0.07 eV under the undistorted crystal. The La has next to no moment. It changes the crystal's net moment by −1.59 μB.", "On Rh the La would change the volume by +31.0 Å³, and has 6 O at 2.17 to 2.31 Å. On O1 it would change the volume by +29.4 Å³, ends 0.94 Å off the site, and has 4 O at 2.10 to 2.40 Å.", "With the La on O2, a check fails. One Sr lies 6.2 Å away, about as far as the supercell reaches, yet its bond to one O, which is 4.8 Å from the defect, goes from 2.72 to 3.12 Å. So the distortion may be that of the defect and its copies together, and a lone one's may differ. It changes the moments of atoms over 5.1 Å away by up to 0.3 μB, so the supercell has left the crystal's magnetic state. That bears only on a much dearer site's figure.", "No site between the atoms was calculated. Each cell was relaxed again after the La had been pushed 0.3 Å off its place, so that no symmetry could hold it. That lowered the cell's energy by 0.08 eV for the lone La on Sr, 0.20 eV for the lone La on Rh, 1.21 eV for the lone La on O2 and 2.63 eV for the lone La on O1, and the results above are for those forms. A lower form may still have been missed. Zero-point motion and the entropy of vibrations are left out.", "The remaining notes are on the crystal's structure and ground state.", "The crystal lies 12 meV per atom above another structure of this formula, one from the Materials Project in space group I4_1/acd.", "The magnetic order is undecided, since the lowest states are too close to rank with confidence.", "The ground state leaves out spin–orbit coupling, which is strong on Rh, and can change or remove the moments, and with them the order and any gap."]}, "run_times": {"this_property": ["Choice of a supercell: 2 s on 16 vCPUs (AMD EPYC).", "r²SCAN single point, 16 runs (spin-polarised): from 6 s (7 atoms, 1,728 k-points) to 24 min (63 atoms, 192 k-points) on 16 vCPUs, summing to 2.0 h.", "r²SCAN relaxation in a fixed cell, 18 runs (63 atoms, 3×3×3 k-mesh, spin-polarised): from 21 s (5 steps) to 15 min (24 steps) on 16 vCPUs, summing to 90 min.", "Together these used 57 vCPU-hours.", "Its runs, timed or not, include those on the perfect crystal, but not any shared ones behind its elements' energies and its competing phases."]}}